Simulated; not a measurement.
{"formula": "Sc2Bi", "space_group": "P4/nmm", "property": "Bader charges", "method": {"name": "r²SCAN, with Bader's analysis of the density", "program": "our DFT code", "known_error": "In our tests on over 100 crystals, our DFT code's and VASP's mean charges of an element differed by 0.01 e in the median, and by about 0.3 e at most, in perchlorates, where our DFT code's match a calculation with all the electrons."}, "notes": ["Sites are numbered by element in the order of the structure's list, and are given only where an element's atoms differ by 0.05 e or more.", "A Bader charge is not an oxidation state: in a salt it's usually smaller, and in an alloy it also counts how the atoms share the space.", "Our own script averages the atoms' charges, and gives any maximum of the density on a bond between two like atoms of a non-metal or metalloid to those atoms.", "Electrons between the atoms, as in an electride, count as an atom's unless the density has a maximum there.", "The values leave out spin–orbit coupling.", "The remaining notes are on the crystal's structure and ground state.", "r²SCAN can give a metal moments that are too large, or that the real one lacks, and can choose the wrong order."], "caution": "The crystal's structure or ground state is in some doubt; see the notes after the results.", "values": {"mean_charges_e": {"Sc": 1.01, "Bi": -2.01}, "charges_of_unlike_sites_e": {"Sc1": 0.98, "Sc2": 1.04}, "mean_basin_volumes_Å3": {"Sc": 16.1, "Bi": 41.5}}, "structure": {"origin_choice": 2, "cell": {"a": 4.296, "c": 7.986}, "sites": [["Sc", "2a", 0.75, 0.25, 0], ["Sc", "2c", 0.25, 0.25, 0.3389], ["Bi", "2c", 0.25, 0.25, 0.7158]], "relaxed_in": "r²SCAN", "starting_structure": "a calculated one from the Open Quantum Materials Database"}, "ground_state": {"method": "r²SCAN", "program": "our DFT code", "energy_above_hull_meV_per_atom": 0, "magnetic_order": "ferromagnetic", "kind_of_order_is_decided_in_this_method": false}, "notes_on_the_results": {"notes": ["The remaining notes are on the crystal's structure and ground state.", "The magnetic order is undecided, since the lowest states are too close to rank with confidence."]}, "run_times": {"this_property": ["Our DFT code, r²SCAN single point with Bader charges (6 atoms, 576 k-points, spin-polarised): 44 s on 4 vCPUs (AMD EPYC)."]}}